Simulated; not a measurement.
{"series": "CH2CCHCC* → CHCCHCC* + H*, on the clean faces of conductors", "what_changes": "the face", "about": "These values are gathered from the members' own records, and the series may have further members that aren't given here. A pair of members is compared in the methods that have both. The methods disagree on it if two put it in opposite orders, each by more than any stated margin, and it's otherwise too close to tell if one is within that margin. Signs are counted likewise. A percentage is null where the mean size is within the margin. Agreement between methods doesn't show that they're right.", "quantities": [{"quantity": "the reaction's energy, in eV", "methods_and_checks": ["Plane-wave PAW DFT. rev-vdW-DF2 made the structures and vibrations, from starts that learned potentials proposed, and r²SCAN+rVV10, optB88-vdW and RPBE are single points on those structures. optB88-vdW is close kin to rev-vdW-DF2, so their agreement shows little, and RPBE has no dispersion, so it binds large fragments too weakly. A star marks what is adsorbed. Each fragment is alone in its cell on a clean face, where a film that grows is crowded and rough. Energies are electronic, with no zero-point energy unless they say so. Against 9 binding energies of H, O and small molecules on Ru, Rh and Ir, derived from measurements, the mean absolute error was 0.33 eV (29% of the mean size) in rev-vdW-DF2, 0.49 (43%) in r²SCAN+rVV10, 0.33 (29%) in optB88-vdW and 0.29 (25%) in RPBE. In rev-vdW-DF2, all of them were too strong. RPBE's error is mostly that of NH₃ and two alkanes, which it binds too weakly or not at all. In rev-vdW-DF2, 7 differences between them of over 0.2 eV (0.61 on average) were 25% off, and 100% had the right sign. So rev-vdW-DF2 missed our pass mark (0.2 eV and 25%, with differences under 50% off and 85% right in sign). Trends between faces are barely tested. No measured case had a halogen, a precursor or a large ligand, or was on Mo or a compound."], "members": [{"member": "NiAl(100)", "rev-vdW-DF2": -0.27, "r²SCAN+rVV10": -0.25, "optB88-vdW": -0.39, "RPBE": -0.39}, {"member": "NiAl(110)", "rev-vdW-DF2": 0.68, "r²SCAN+rVV10": 0.62, "optB88-vdW": 0.75, "RPBE": 0.68}, {"member": "RhAl(110)", "rev-vdW-DF2": -0.06, "r²SCAN+rVV10": -0.23, "optB88-vdW": 0.11, "RPBE": -0.02}, {"member": "ScSi(010)", "rev-vdW-DF2": 0.14, "r²SCAN+rVV10": 0.13, "optB88-vdW": 0.11, "RPBE": 0.18}], "agreement": {"margin": 0.05, "all methods but RPBE": {"on_each_member's_sign": {"agree": 3, "disagree": 1}, "on_each_pair's_order": {"agree": 4, "disagree": 0, "too_close_to_tell": 2}}, "all methods": {"on_each_member's_sign": {"agree": 3, "disagree": 1}, "on_each_pair's_order": {"agree": 4, "disagree": 0, "too_close_to_tell": 2}}, "r²SCAN+rVV10 against rev-vdW-DF2": {"on_each_member's_sign": {"agree": 4, "disagree": 0}, "on_each_pair's_order": {"agree": 5, "disagree": 0, "too_close_to_tell": 1}, "mean_difference": -0.055, "mean_absolute_difference_as_percent_of_the_mean_size": 22.6, "mean_absolute_difference_in_changes_between_members_as_percent_of_their_mean_size": 20.3}, "optB88-vdW against rev-vdW-DF2": {"on_each_member's_sign": {"agree": 3, "disagree": 1}, "on_each_pair's_order": {"agree": 5, "disagree": 0, "too_close_to_tell": 1}, "mean_difference": 0.0225, "mean_absolute_difference_as_percent_of_the_mean_size": 33.9, "mean_absolute_difference_in_changes_between_members_as_percent_of_their_mean_size": 31.8}, "RPBE against rev-vdW-DF2": {"on_each_member's_sign": {"agree": 3, "disagree": 0, "too_close_to_tell": 1}, "on_each_pair's_order": {"agree": 6, "disagree": 0}, "mean_difference": -0.01, "mean_absolute_difference_as_percent_of_the_mean_size": 17.4, "mean_absolute_difference_in_changes_between_members_as_percent_of_their_mean_size": 17.0}}}, {"quantity": "the barrier, as the rise from the reactants to the highest of them, the top and the products, in eV", "methods_and_checks": ["Plane-wave PAW DFT. rev-vdW-DF2 made the structures and vibrations, from starts that learned potentials proposed, and r²SCAN+rVV10, optB88-vdW and RPBE are single points on those structures. optB88-vdW is close kin to rev-vdW-DF2, so their agreement shows little, and RPBE has no dispersion, so it binds large fragments too weakly. A star marks what is adsorbed. Each fragment is alone in its cell on a clean face, where a film that grows is crowded and rough. Energies are electronic, with no zero-point energy unless they say so. Against 15 barriers of small molecules on Ru, Rh, Ir and NiAl, derived from measurements (three are those of functionals that match molecular beams, one of them RPBE), the mean absolute error was 0.41 eV (46% of the mean size) in rev-vdW-DF2, 0.50 (55%) in r²SCAN+rVV10, 0.35 (39%) in optB88-vdW and 0.16 (18%) in RPBE. On average rev-vdW-DF2 put the 7 from the gas 0.56 eV (77%) too low, the 5 splittings on the surface 0.29 eV (31%) too low and the 3 recombinations 0.28 eV (22%) too high. In rev-vdW-DF2, 29 differences between them of over 0.2 eV (0.87 on average) were 58% off, and 86% had the right sign. So rev-vdW-DF2 missed our pass mark (0.2 eV and 25%, with differences under 50% off and 85% right in sign). RPBE met it. Trends between faces are barely tested. No measured case had a halogen, a precursor or a large ligand, or was on Mo or a silicide."], "members": [{"member": "NiAl(100)", "rev-vdW-DF2": 0.89, "r²SCAN+rVV10": 1.0, "optB88-vdW": 0.8, "RPBE": 0.8}, {"member": "NiAl(110)", "rev-vdW-DF2": 1.13, "r²SCAN+rVV10": 1.09, "optB88-vdW": 1.24, "RPBE": 1.23}, {"member": "RhAl(110)", "rev-vdW-DF2": 0.59, "r²SCAN+rVV10": 0.48, "optB88-vdW": 0.78, "RPBE": 0.62}, {"member": "ScSi(010)", "rev-vdW-DF2": 1.05, "r²SCAN+rVV10": 1.13, "optB88-vdW": 1.0, "RPBE": 1.02}], "agreement": {"margin": 0.05, "all methods but RPBE": {"on_each_member's_sign": {"agree": 4, "disagree": 0}, "on_each_pair's_order": {"agree": 4, "disagree": 0, "too_close_to_tell": 2}}, "all methods": {"on_each_member's_sign": {"agree": 4, "disagree": 0}, "on_each_pair's_order": {"agree": 4, "disagree": 0, "too_close_to_tell": 2}}, "r²SCAN+rVV10 against rev-vdW-DF2": {"on_each_member's_sign": {"agree": 4, "disagree": 0}, "on_each_pair's_order": {"agree": 5, "disagree": 0, "too_close_to_tell": 1}, "mean_difference": 0.01, "mean_absolute_difference_as_percent_of_the_mean_size": 9.3, "mean_absolute_difference_in_changes_between_members_as_percent_of_their_mean_size": 43.8}, "optB88-vdW against rev-vdW-DF2": {"on_each_member's_sign": {"agree": 4, "disagree": 0}, "on_each_pair's_order": {"agree": 5, "disagree": 0, "too_close_to_tell": 1}, "mean_difference": 0.04, "mean_absolute_difference_as_percent_of_the_mean_size": 12.0, "mean_absolute_difference_in_changes_between_members_as_percent_of_their_mean_size": 56.2}, "RPBE against rev-vdW-DF2": {"on_each_member's_sign": {"agree": 4, "disagree": 0}, "on_each_pair's_order": {"agree": 6, "disagree": 0}, "mean_difference": 0.0025, "mean_absolute_difference_as_percent_of_the_mean_size": 6.8, "mean_absolute_difference_in_changes_between_members_as_percent_of_their_mean_size": 35.4}}}]}